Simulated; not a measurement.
{"title": "On GaN(0001), with three Cl for every four top Ga atoms, one Ga atom takes 1 CF₃COO in exchange for the surface's halide", "sort": "ligand exchange", "process": "A model of a step in thermal atomic layer etching. Materials and reagents are varied systematically, so this pair needn't be a known or workable etch.", "surface": "GaN(0001), with three Cl for every four top Ga atoms. The reacting atom is one of the top Ga atoms, chosen for its bonds to Cl. It starts with 3 N and 2 Cl as neighbours, of which no Cl is terminal.", "notation": "Each energy is that of its equation's right side less the left, so it's negative where energy is released. What isn't in square brackets is a gas.", "series": [{"series": "On chlorides, heavier halides and chlorinated surfaces, a metal atom takes 1 CF₃COO in exchange for the surface's halide", "what_changes": "the surface", "here": "GaN(0001), with three Cl for every four top Ga atoms"}, {"series": "On GaN(0001), with three Cl for every four top Ga atoms, one Ga atom takes 1 of an anionic ligand in exchange for the surface's halide", "what_changes": "the ligand", "here": "CF₃COO"}, {"series": "On GaN(0001), with three Cl for every four top Ga atoms, one Ga atom takes one CF₃COO after another", "what_changes": "their number", "here": 1}], "method": {"slab": "The slab was cut from the bulk crystal, with 4 bilayers, and H on three in four of the back's N atoms, which fills its bands. The lowest 2 bilayers and those H are held. For this record DFT relaxed all but the 57 held atoms of the slab's 114 (Ga₄₈N₄₈H₉Cl₉), in a periodic cell of 11.01 by 11.01 Å at 120° (1.05 nm²) that is 32.5 Å high.", "dft": "Plane-wave PAW DFT in our DFT code, with a cutoff of 570 eV (around which the plane waves fade out), a 2×2 mesh of k-points shifted from Γ by 0.5 and 0.5 of a step, Gaussian smearing of 0.02 eV and a dipole correction. Each gas is one molecule in a box, at the same cutoff. Structures were converged on r²SCAN+rVV10's own forces, to 0.03 eV/Å unless a doubt says otherwise, by our optimiser, in which a learned potential only chooses the next point. Each energy is then a single point with a search for lower electronic states, magnetic ones included. The values in HSE06-D3(BJ), rev-vdW-DF2, RPBE and ωB97M-V are such single points on r²SCAN+rVV10's structures, and not those methods' own minima or saddles. RPBE has no dispersion term, so can put a state that dispersion binds, as it does a large adsorbed molecule, far too high.", "search": "Each changed surface was searched with the potential PET-MAD-S 1.6, learned from r²SCAN without spin, with D3(BJ) added, in 144 relaxations from random starts, short hot dynamics, ligands placed anew and hops of anions. Only forms in which every ligand is whole and bonded to the reacting atom, and no other metal atom has moved by over 1.6 Å, were counted. Molecules' shapes and spins were searched with the learned potential OrbMol-v2. DFT relaxed the lowest one or few of each, and its own lowest is given. A lower form may exist."}, "known_errors": ["This sort missed our check against the temperatures at which chlorosilanes and TiCl₄ begin to etch fluoride powders, which tests only an order. Over 17 cases, the energy of an atom's whole removal from one flat face in r²SCAN+rVV10 put 28 of 38 like pairs (74%) in the measured order, where the mark was 75% and chance gives 50%. Those cases rest on seven slabs, and no other ligand or sort of surface was tested.", "A search with twice the effort and another seed led DFT to a form of one of the changed surfaces over 0.1 eV lower in 11 of 46 repeated cases (by up to 1.33 eV). Those repeats were made without any deeper search. On halides, slabs with 1.5 to 2.1 times the atoms changed 12 cases' energies by 0.076 eV on average (2.1% of their mean size), and by at most 0.22. VASP, on the same structures and where it found the same total moments, changed 26 cases' energies by 0.035 eV on average (1.3% of their mean size), and by at most 0.18. A finer k-mesh changed 24 cases' energies by 0.007 eV on average (0.2% of their mean size), and by at most 0.08.", "With two or more ligands on the atom, one search alone can miss a far lower form. ", "Molecules and crystals passed our check of the changes between like cases, against measured or tabulated enthalpies, which include the vibrations that these energies lack. r²SCAN+rVV10's mean errors, with their shares of the enthalpies' mean size, were 0.17 eV (5%) for 19 sublimations of halides, 0.10 eV (9%) for 13 gaseous dimers and adducts, 0.31 eV (33%) for 9 gas reactions that each exchange two to four F for Cl (half of it from InF₃ alone) and 0.33 eV (35%) for 4 reactions that form gaseous acetylacetonates. In the first two groups its values mostly lie above the enthalpies. On r²SCAN+rVV10's structures the four shares were 4, 8, 50 and 52% in HSE06-D3(BJ); 11, 10, 39 and 46% in rev-vdW-DF2; 43, 42, 41 and 53% in RPBE; 4, 5, 35 and 24% in ωB97M-V.", "Energies are electronic ones, extrapolated to no smearing, with no zero-point, thermal or entropy terms and no spin–orbit coupling. They hold for this slab and coverage, and the slab's size wasn't varied for this case.", "These are differences between minima. No barrier was calculated, nor any decomposition of the ligands, and each gas is the one written molecule, though some would condense or form larger ones."], "doubts": ["The slab is undoped, so the field of the crystal's spontaneous polarisation isn't screened by carriers."], "values": [{"quantity": "energy to take up the last ligand from its acid", "definition": "[the starting surface] + CF₃COOH → [the surface with 1 CF₃COO on its Ga atom and 1 Cl fewer] + HCl", "eV": {"r²SCAN+rVV10": -0.71, "HSE06-D3(BJ)": -0.51, "rev-vdW-DF2": -0.46, "RPBE": 0.12, "ωB97M-V": -0.76}, "agreement": "The 4 methods with dispersion agree on the sign, and span 0.30 eV, or 42% of r²SCAN+rVV10's value. RPBE, without dispersion, has the opposite sign to r²SCAN+rVV10."}], "notes": ["With 1 CF₃COO, 3 of the surface's own Cl have gone to new sites, and that state's energy includes this, on which the methods can differ much."], "states": {"about": "All of these are r²SCAN+rVV10's, unless a key names another method. An atom's number is its place in the cell, and a bonded neighbour is any atom within about 1.3 times the sum of the covalent radii. A slab's gap and edges are those of the whole thin slab at its k-points, surface states and underside included, so they aren't the material's own. Those points omit Γ, so they can overstate even the slab's gap, and serve only to compare states. The dipole is the whole cell's, and is positive where its positive end is on top. Numbers differ from state to state. Positions are those of the reacting atom, its ligands and their bonded neighbours, or of the atoms around a vacancy, with the vacuum along +z.", "each": [{"state": "the starting surface", "formula": "Ga₄₈N₄₈H₉Cl₉", "bonded_neighbours_Å": {"Ga90": "N74 1.95, N78 1.97, N81 1.98, Cl111 2.58, Cl107 2.64"}, "bonds_that_tie_it_to_the_surface_Å": {"Ga90": [1.95, 1.97, 1.98, 2.58, 2.64]}, "bader_charges_e": {"Ga90": 1.68}, "gap_eV": {"r²SCAN+rVV10": 3.03, "HSE06-D3(BJ)": 3.75}, "band_edges_from_the_vacuum_eV": {"r²SCAN+rVV10": {"highest_filled": -7.92, "lowest_empty": -4.89}, "HSE06-D3(BJ)": {"highest_filled": -8.5, "lowest_empty": -4.75}}, "dipole_e_Å": -2.03, "positions_Å": "N74 3.71 -0.10 14.73; N78 3.63 3.10 14.79; N81 6.39 1.68 14.70; Ga90 4.57 1.50 15.44; Cl107 2.76 0.96 17.29; Cl111 6.00 0.35 17.26"}, {"state": "the surface with 1 CF₃COO on its Ga atom and 1 Cl fewer", "formula": "Ga₄₈C₂H₉N₄₈O₂Cl₈F₃", "other_starts_relaxed_by_dft_lie_higher_by_eV": [0.0, 0.07, 0.08], "bonded_neighbours_Å": {"Ga90": "O114 1.91, N81 1.92, N78 1.92, N74 1.93"}, "bonds_that_tie_it_to_the_surface_Å": {"Ga90": [1.92, 1.92, 1.93]}, "ligands'_bonds_to_metal_atoms_Å": ["CF₃COO: O114–Ga90 1.91, O120–Ga86 1.94"], "rise_from_its_starting_place_Å": -0.18, "bader_charges_e": {"Ga90": 1.75, "O114": -1.25, "O120": -1.25, "sum over the ligands": -0.72}, "gap_eV": {"r²SCAN+rVV10": 2.58, "HSE06-D3(BJ)": 3.31}, "band_edges_from_the_vacuum_eV": {"r²SCAN+rVV10": {"highest_filled": -7.71, "lowest_empty": -5.13}, "HSE06-D3(BJ)": {"highest_filled": -8.32, "lowest_empty": -5.01}}, "dipole_e_Å": -2.17, "positions_Å": "N74 3.63 -0.03 14.70; N78 3.73 3.12 14.64; N81 6.44 1.57 14.72; Ga86 4.60 -1.57 15.41; Ga90 4.61 1.53 15.26; O114 4.53 1.31 17.16; C115 4.46 0.20 17.74; C116 4.32 0.27 19.29; F117 5.54 0.31 19.83; F118 3.68 -0.79 19.75; F119 3.66 1.37 19.64; O120 4.53 -0.95 17.25"}, {"state": "CF₃COOH", "formula": "C₂HO₂F₃", "bonded_neighbours_Å": {"H1": "O2 0.97"}, "bader_charges_e": {"H1": 0.61, "O8": -1.18}}, {"state": "HCl", "formula": "HCl", "bonded_neighbours_Å": {"H1": "Cl2 1.28"}, "bader_charges_e": {"H1": 0.29, "Cl2": -0.29}}]}, "run_times": ["r²SCAN+rVV10 relaxation in our DFT code, with the learned potential PET-MAD choosing the steps, 5 runs (114 to 120 atoms): 104 to 200 s each on 16 vCPUs (AMD EPYC).", "r²SCAN+rVV10 single point in our DFT code, with a search for lower electronic states, 5 runs (114 to 120 atoms): 178 to 353 s each on 16 vCPUs (AMD EPYC, AMD EPYC 9755).", "search for low forms with the learned potential PET-MAD and D3(BJ), 2 runs (114 to 120 atoms): 1,741 to 3,644 s each on 16 vCPUs (AMD EPYC).", "rev-vdW-DF2 single point in our DFT code, with a search for lower electronic states, 2 runs (114 to 120 atoms): 173 to 234 s each on 16 vCPUs (AMD EPYC 9755, Intel Xeon).", "RPBE single point in our DFT code, with a search for lower electronic states, 2 runs (114 to 120 atoms): 128 to 270 s each on 16 vCPUs (AMD EPYC, AMD EPYC 9755).", "HSE06-D3(BJ) single point in our DFT code, with a search for lower electronic states, 2 runs (114 to 120 atoms): 27 to 33 s each on one H100.", "ωB97M-V single point in our DFT code, with a search for lower electronic states, 2 runs (114 to 120 atoms): 77 to 95 s each on one H100.", "search for a molecule's low forms with the learned potential OrbMol-v2, 2 runs (2 to 8 atoms): 9 to 22 s each on 8 vCPUs (AMD EPYC).", "r²SCAN+rVV10 relaxation of a molecule in our DFT code, with the learned potential OrbMol-v2 choosing the steps, 2 runs (2 to 8 atoms): 13 to 20 s each on 16 vCPUs (AMD EPYC).", "r²SCAN+rVV10 single point of a molecule in our DFT code, with a search for lower electronic states, 2 runs (2 to 8 atoms): 37 to 38 s each on 8 vCPUs (AMD EPYC).", "rev-vdW-DF2 single point of a molecule in our DFT code, with a search for lower electronic states, 2 runs (2 to 8 atoms): 21 to 27 s each on 8 vCPUs (AMD EPYC).", "RPBE single point of a molecule in our DFT code, with a search for lower electronic states, 2 runs (2 to 8 atoms): 9 to 14 s each on 8 vCPUs (AMD EPYC).", "HSE06-D3(BJ) single point of a molecule in our DFT code, with a search for lower electronic states (8 atoms): 15 s on one H200.", "ωB97M-V single point of a molecule in our DFT code, with a search for lower electronic states (8 atoms): 19 s on one H200.", "HSE06-D3(BJ) single point of a molecule in our DFT code, with a search for lower electronic states (2 atoms): 17 s on 8 vCPUs (AMD EPYC).", "ωB97M-V single point of a molecule in our DFT code, with a search for lower electronic states (2 atoms): 60 s on 8 vCPUs (AMD EPYC)."]}